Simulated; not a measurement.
{"formula": "Sr2FeIrO6", "space_group": "C2/m", "property": "magnetic moments under pressure", "method": {"name": "r²SCAN+U (U = 2.5 eV on Fe), from cells of slightly less and more volume with the shape and atoms relaxed, at 0 K", "program": "dft", "known_error": "In our tests of r²SCAN on three strongly magnetic metals, the net moment's fall with pressure was within 12% of the measured one in two of them, but three times too small in YFe₂, and in 29 crystals whose d ln m/d ln V was 1 or more, another meta-GGA found no magnetic order in half, and typically differed by a factor of two in the rest."}, "notes": ["The values leave out spin–orbit coupling.", "The remaining notes are on the crystal's structure and ground state.", "The magnetic orders were compared without spin–orbit coupling, which is strong on Ir, and can change which is lowest.", "r²SCAN+U can choose the wrong magnetic order, or give one to a crystal that really has none."], "caution": "Some of these results are doubtful; see the notes after them.", "values": {"log_moment_slope_with_log_volume": null, "hydrostatic_bulk_modulus_GPa": null}, "structure": {"cell": {"a": 9.629, "b": 5.552, "c": 5.596, "beta": 125.49}, "sites": [["Sr", "4i", 0.2499, 0, 0.7483], ["Fe", "2a", 0, 0, 0], ["Ir", "2d", 0, 0.5, 0.5], ["O", "4i", 0.2526, 0, 0.2074], ["O", "8j", 0.0235, 0.2525, 0.2766]], "relaxed_in": "r²SCAN+U (U = 2.5 eV on Fe)", "starting_structure": "a calculated one from the Materials Project"}, "ground_state": {"method": "r²SCAN+U", "program": "dft", "energy_above_hull_meV_per_atom": 0, "magnetic_order": "ferromagnetic"}, "notes_on_the_results": {"notes": ["Under pressure the cell has a strain that costs next to nothing, so no slope is given.", "Its elastic constants didn't settle whether the structure is mechanically stable, and these results are for it with its symmetry kept.", "The remaining notes are on the crystal's structure and ground state.", "The crystal's relaxation began in space group P-1 with 10 atoms in the primitive cell, and ended within 0.03 Å of the higher symmetry of space group C2/m.", "The crystal comes out as a metal with its U, which suits insulators: a U favours moments, and an order of charges or orbitals that would open a gap can be missed."]}, "run_times": {"this_property": ["r²SCAN+U relaxation in a fixed cell, 7 runs (10 atoms, 9×9×9 k-mesh, spin-polarised): from 49 s (2 steps) to 2.7 min (8 steps) on 16 vCPUs (AMD EPYC), summing to 13 min."]}}